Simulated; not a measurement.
{"formula": "PbPu2Cl8", "space_group": "C2/m", "property": "refractive index and optical absorption", "method": {"name": "r²SCAN+rVV10 by independent particles, moved to HSE06's gap, without excitons, local fields, phonons or spin–orbit coupling", "program": "dft", "known_error": "We have no test on magnets, and in our tests on 54 other crystals with direct gaps over 1.2 eV, it missed the refractive index measured below the gap by 3% on average."}, "notes": ["Spin–orbit coupling, which is left out, splits a partly filled f shell, and may change the gap and this spectrum markedly.", "The onsets share the error of HSE06's gap. We have no test on such magnets, and in our tests on four magnetic dioxides of actinides HSE06 missed the measured gap by 0.3 eV on average.", "The remaining notes are on the crystal's structure and ground state.", "A partly filled 5f shell has several states in r²SCAN, and a calculation can end in one that is up to 0.1 eV per atom above the lowest, with another gap and another ranking of the magnetic orders.", "r²SCAN puts the filled 5f levels of plutonium too high and the empty ones too low, so the real gap may be much wider than r²SCAN's, as it was by 1.5 to 2 eV in our tests of three dioxides.", "With spin–orbit coupling a gap in r²SCAN+rVV10 is usually too narrow, so it needn't be nearer the real one than the gap without.", "r²SCAN+rVV10 can choose the wrong magnetic order, or give one to a crystal that really has none."], "caution": "Some of these results are doubtful; see the notes after them.", "values": {"refractive_index_at_long_wavelengths": 1.79, "electronic_permittivity": 3.22, "refractive_index_at_589_nm": 1.83, "refractive_index_at_589_nm_by_polarisation": {"along b": 1.78, "at 32° from c": 1.82, "at 19° from a": 1.87}, "birefringence_at_long_wavelengths": 0.085, "birefringence_at_589_nm": 0.094, "abbe_number": 37, "onset_of_direct_absorption_at_1_per_μm_eV": 3.55, "onset_above_band_gap_eV": 0.07, "onset_of_direct_absorption_at_10_per_μm_eV": 5.51, "direct_absorption_at_589_nm_per_μm": 0, "efficiency_of_an_ideal_solar_cell_0.5_μm_thick_by_direct_absorption_percent": 0.7}, "structure": {"cell": {"a": 11.414, "b": 8.68, "c": 6.938, "beta": 103.06}, "sites": [["Pb", "2a", 0, 0, 0], ["Pu", "4i", 0.3219, 0, 0.5515], ["Cl", "4i", 0.2009, 0, 0.8372], ["Cl", "4i", 0.4382, 0, 0.2487], ["Cl", "8j", 0.1362, 0.1899, 0.3261]], "relaxed_in": "r²SCAN+rVV10", "starting_structure": "a calculated one from the Alexandria database"}, "ground_state": {"method": "r²SCAN+rVV10", "program": "dft", "energy_above_hull_meV_per_atom": 86, "magnetic_order": "antiferromagnetic"}, "notes_on_the_results": {"notes": ["Every transition is moved up by 2.50 eV, which makes the least direct gap 3.50 eV, as in HSE06. That is also its band gap, to within 0.02 eV.", "The transition across r²SCAN+rVV10's least direct gap is forbidden or nearly so: its Kane energy 2|p|²/m is under 0.01 eV. No transition at that point up to 3.0 eV higher has a mean Kane energy of 1 eV.", "Some polarisation reaches 1 per μm at 3.53 eV, and at 3.97 eV all of them do, a spread of 0.44 eV. The first polarisation lies along b and the last at 35° from c, 90° apart. In between, the strongest absorption falls back to 0.21 per μm, at 3.80 eV.", "Up to 10 eV, the mean ε₂, smoothed by 0.1 eV, has peaks of 0.18 at 4.0 eV and 4.4 at 8.6 eV.", "The shift exceeds the gap that it corrects, so the strength of the absorption near the edge is uncertain. Where that absorption is strong, the index is uncertain too, even at long wavelengths. In a magnet one shift for all transitions is crude, and those within an ion's own shell, which colour many such crystals, are missing. With Pb and Pu, spin–orbit coupling could lower the edge by anything from almost nothing to about 1.2 eV, and no value from this spectrum is corrected for that. If p, d or f levels of Pb and Pu form a band edge, spin–orbit coupling mixes them, which can brighten a weak or forbidden transition, though not one that parity forbids, and can shrink the spread between polarisations. r²SCAN+rVV10 misplaces the f levels of Pu, so the transitions from or to them are unreliable.", "The remaining notes are on the crystal's structure and ground state.", "The ground state's moments on plutonium are the spins alone, without the orbital moments that spin–orbit coupling brings. The real moments on plutonium, and their order, may be quite different, or they may vanish."]}, "run_times": {"this_property": ["HSE06 single point with band energies, 2 runs (22 atoms, 16 k-points, bands at 5 k-points, spin-polarised): 7.2 to 10 min each on 32 vCPUs (Intel Xeon).", "PBEsol+U single point, 2 runs (22 atoms, 9 k-points, spin-polarised): 28 to 67 s each on 4 vCPUs (Intel Xeon).", "PBEsol+U search for the lowest filling of the orbitals (22 atoms, 9 k-points, spin-polarised, light settings): 8.0 min on 4 vCPUs (Intel Xeon).", "r²SCAN+rVV10 single point with independent-particle optics, 2 runs (22 atoms, 72 k-points, spin-polarised): 3.8 min (1 k-point for the optics, 83 empty bands) and 37 min (165 empty bands, k·p interpolation between the k-points) on 16 vCPUs (Intel Xeon).", "Together these used 21 vCPU-hours."]}}